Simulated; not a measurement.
{"formula": "HoGaO3", "space_group": "Pnma", "property": "infrared spectrum", "method": {"name": "r²SCAN, from the harmonic vibrations at Γ and the Born charges", "program": "our DFT code", "known_error": "In our tests of r²SCAN on 200 measured infrared and Raman lines of 41 crystals, half of the frequencies were within 1.6% and nine in ten within 7%, soft ones worst, but no intensity was compared with a measurement; none of those tests used our PAW files with 4f in the core."}, "notes": ["By symmetry, the optical modes are 7Ag + 5B1g + 7B2g + 5B3g, seen in Raman spectra alone; 9B1u + 7B2u + 9B3u, seen in infrared spectra alone; and 8Au, seen in neither.", "Only a few kinds of bond are examined in naming a mode's motion, so it may also stretch others.", "The lines are at their harmonic, transverse frequencies. Stability away from Γ wasn't calculated. Intensities are areas, averaged over directions and for a mole of the formula as it's written. A relative one has the largest as 100, and is null where symmetry forbids the line. Brackets give the direction of the field that is absorbed. Only the main shares of the kinetic energy are given.", "The remaining notes are on the crystal's structure and ground state.", "Ho is calculated as trivalent, with its 4f electrons held in the core, so their moment and levels are left out. Its PAW file is pslibrary's, regenerated with an added f projector that was set by agreement with VASP.", "The gap in r²SCAN is usually too narrow, but the 4f levels that are left out, above all Pr's and Tb's, can really lie inside a wide gap, and make the real one narrower still."], "caution": "The crystal's structure or ground state is in some doubt; see the notes after the results.", "values": {"infrared_active_lines": 25, "strongest_line_cm-1": 321, "its_intensity_km_per_mol": 904, "total_intensity_km_per_mol": 3858, "highest_polar_longitudinal_frequency_cm-1": 662, "lines": [{"frequency_cm-1": 86, "symmetry": "Au", "relative_intensity": null, "raman_active": false, "kinetic_energy": "Ho 82%"}, {"frequency_cm-1": 109, "symmetry": "B3u (∥ a)", "relative_intensity": 0, "raman_active": false, "kinetic_energy": "Ho 78%, Ga 20%"}, {"frequency_cm-1": 113, "symmetry": "B2g", "relative_intensity": null, "raman_active": true, "kinetic_energy": "Ho 98%"}, {"frequency_cm-1": 115, "symmetry": "Ag", "relative_intensity": null, "raman_active": true, "kinetic_energy": "Ho 97%"}, {"frequency_cm-1": 121, "symmetry": "B1u (∥ c)", "relative_intensity": 0, "raman_active": false, "kinetic_energy": "Ho 75%, Ga 22%"}, {"frequency_cm-1": 130, "symmetry": "B3g", "relative_intensity": null, "raman_active": true, "kinetic_energy": "Ho 96%"}, {"frequency_cm-1": 143, "symmetry": "Ag", "relative_intensity": null, "raman_active": true, "kinetic_energy": "Ho 93%"}, {"frequency_cm-1": 148, "symmetry": "B1g", "relative_intensity": null, "raman_active": true, "kinetic_energy": "Ho 88%"}, {"frequency_cm-1": 163, "symmetry": "B2u (∥ b)", "relative_intensity": 3, "raman_active": false, "kinetic_energy": "Ga 73%, Ho 20%"}, {"frequency_cm-1": 164, "symmetry": "Au", "relative_intensity": null, "raman_active": false, "kinetic_energy": "Ga 67%, O 21%"}, {"frequency_cm-1": 166, "symmetry": "B2g", "relative_intensity": null, "raman_active": true, "kinetic_energy": "Ho 99%"}, {"frequency_cm-1": 167, "symmetry": "B2u (∥ b)", "relative_intensity": 19, "raman_active": false, "kinetic_energy": "Ga 42%, O 42%, Ho 16%"}, {"frequency_cm-1": 177, "symmetry": "B1u (∥ c)", "relative_intensity": 14, "raman_active": false, "kinetic_energy": "Ga 40%, Ho 38%, O 21%"}, {"frequency_cm-1": 191, "symmetry": "B3u (∥ a)", "relative_intensity": 1, "raman_active": false, "kinetic_energy": "Ga 60%, Ho 35%"}, {"frequency_cm-1": 194, "symmetry": "Au", "relative_intensity": null, "raman_active": false, "kinetic_energy": "Ga 94%"}, {"frequency_cm-1": 243, "symmetry": "B3u (∥ a)", "relative_intensity": 20, "raman_active": false, "kinetic_energy": "Ga 63%, O 34%"}, {"frequency_cm-1": 249, "symmetry": "B1u (∥ c)", "relative_intensity": 21, "raman_active": false, "kinetic_energy": "Ga 81%"}, {"frequency_cm-1": 249, "symmetry": "Au", "relative_intensity": null, "raman_active": false, "kinetic_energy": "O 59%, Ga 41%"}, {"frequency_cm-1": 263, "symmetry": "B2u (∥ b)", "relative_intensity": 28, "raman_active": false, "kinetic_energy": "Ga 72%, O 28%"}, {"frequency_cm-1": 267, "symmetry": "B1g", "relative_intensity": null, "raman_active": true, "kinetic_energy": "O 93%"}, {"frequency_cm-1": 280, "symmetry": "Ag", "relative_intensity": null, "raman_active": true, "kinetic_energy": "O 93%"}, {"frequency_cm-1": 289, "symmetry": "B1u (∥ c)", "relative_intensity": 48, "raman_active": false, "kinetic_energy": "O 58%, Ga 39%"}, {"frequency_cm-1": 292, "symmetry": "B3u (∥ a)", "relative_intensity": 3, "raman_active": false, "kinetic_energy": "Ga 63%, Ho 20%, O 17%"}, {"frequency_cm-1": 296, "symmetry": "Au", "relative_intensity": null, "raman_active": false, "kinetic_energy": "Ga 75%, O 22%"}, {"frequency_cm-1": 296, "symmetry": "B2u (∥ b)", "relative_intensity": 17, "raman_active": false, "kinetic_energy": "Ga 74%, O 23%"}, {"frequency_cm-1": 321, "symmetry": "B3u (∥ a)", "relative_intensity": 100, "raman_active": false, "kinetic_energy": "O 60%, Ga 37%", "motion": "stretches Ga–O"}, {"frequency_cm-1": 326, "symmetry": "B1u (∥ c)", "relative_intensity": 6, "raman_active": false, "kinetic_energy": "Ga 75%, Ho 16%"}, {"frequency_cm-1": 327, "symmetry": "B2g", "relative_intensity": null, "raman_active": true, "kinetic_energy": "O 99%"}, {"frequency_cm-1": 337, "symmetry": "B3g", "relative_intensity": null, "raman_active": true, "kinetic_energy": "O 96%"}, {"frequency_cm-1": 344, "symmetry": "Ag", "relative_intensity": null, "raman_active": true, "kinetic_energy": "O 100%"}, {"frequency_cm-1": 357, "symmetry": "B1g", "relative_intensity": null, "raman_active": true, "kinetic_energy": "O 98%", "motion": "stretches Ga–O"}, {"frequency_cm-1": 360, "symmetry": "B3u (∥ a)", "relative_intensity": 1, "raman_active": false, "kinetic_energy": "O 85%"}, {"frequency_cm-1": 375, "symmetry": "B1u (∥ c)", "relative_intensity": 11, "raman_active": false, "kinetic_energy": "O 93%"}, {"frequency_cm-1": 379, "symmetry": "B2g", "relative_intensity": null, "raman_active": true, "kinetic_energy": "O 99%"}, {"frequency_cm-1": 380, "symmetry": "B2u (∥ b)", "relative_intensity": 55, "raman_active": false, "kinetic_energy": "O 88%", "motion": "stretches Ga–O"}, {"frequency_cm-1": 398, "symmetry": "Au", "relative_intensity": null, "raman_active": false, "kinetic_energy": "O 91%", "motion": "stretches Ga–O"}, {"frequency_cm-1": 402, "symmetry": "Ag", "relative_intensity": null, "raman_active": true, "kinetic_energy": "O 100%", "motion": "stretches Ga–O"}, {"frequency_cm-1": 406, "symmetry": "B3g", "relative_intensity": null, "raman_active": true, "kinetic_energy": "O 100%", "motion": "stretches Ga–O"}, {"frequency_cm-1": 410, "symmetry": "B1g", "relative_intensity": null, "raman_active": true, "kinetic_energy": "O 99%", "motion": "stretches Ga–O"}, {"frequency_cm-1": 431, "symmetry": "B1u (∥ c)", "relative_intensity": 39, "raman_active": false, "kinetic_energy": "O 89%"}, {"frequency_cm-1": 435, "symmetry": "Ag", "relative_intensity": null, "raman_active": true, "kinetic_energy": "O 98%"}, {"frequency_cm-1": 467, "symmetry": "B3u (∥ a)", "relative_intensity": 15, "raman_active": false, "kinetic_energy": "O 91%"}, {"frequency_cm-1": 499, "symmetry": "B3g", "relative_intensity": null, "raman_active": true, "kinetic_energy": "O 100%"}, {"frequency_cm-1": 517, "symmetry": "B2g", "relative_intensity": null, "raman_active": true, "kinetic_energy": "O 99%"}, {"frequency_cm-1": 521, "symmetry": "Ag", "relative_intensity": null, "raman_active": true, "kinetic_energy": "O 100%"}, {"frequency_cm-1": 539, "symmetry": "Au", "relative_intensity": null, "raman_active": false, "kinetic_energy": "O 95%", "motion": "stretches Ga–O"}, {"frequency_cm-1": 541, "symmetry": "B1u (∥ c)", "relative_intensity": 3, "raman_active": false, "kinetic_energy": "O 99%"}, {"frequency_cm-1": 543, "symmetry": "B2u (∥ b)", "relative_intensity": 2, "raman_active": false, "kinetic_energy": "O 97%", "motion": "stretches Ga–O"}, {"frequency_cm-1": 562, "symmetry": "B3u (∥ a)", "relative_intensity": 8, "raman_active": false, "kinetic_energy": "O 93%", "motion": "stretches Ga–O"}, {"frequency_cm-1": 562, "symmetry": "B2g", "relative_intensity": null, "raman_active": true, "kinetic_energy": "O 100%"}, {"frequency_cm-1": 576, "symmetry": "Au", "relative_intensity": null, "raman_active": false, "kinetic_energy": "O 98%", "motion": "stretches Ga–O"}, {"frequency_cm-1": 577, "symmetry": "B3u (∥ a)", "relative_intensity": 0, "raman_active": false, "kinetic_energy": "O 94%", "motion": "stretches Ga–O"}, {"frequency_cm-1": 586, "symmetry": "B2u (∥ b)", "relative_intensity": 8, "raman_active": false, "kinetic_energy": "O 98%", "motion": "stretches Ga–O"}, {"frequency_cm-1": 605, "symmetry": "B1u (∥ c)", "relative_intensity": 3, "raman_active": false, "kinetic_energy": "O 98%", "motion": "stretches Ga–O"}, {"frequency_cm-1": 635, "symmetry": "B1g", "relative_intensity": null, "raman_active": true, "kinetic_energy": "O 98%", "motion": "stretches Ga–O"}, {"frequency_cm-1": 655, "symmetry": "B2g", "relative_intensity": null, "raman_active": true, "kinetic_energy": "O 100%", "motion": "stretches Ga–O"}, {"frequency_cm-1": 680, "symmetry": "B3g", "relative_intensity": null, "raman_active": true, "kinetic_energy": "O 100%", "motion": "stretches Ga–O"}]}, "structure": {"cell": {"a": 5.524, "b": 7.515, "c": 5.221}, "sites": [["Ho", "4c", 0.0694, 0.25, 0.4807], ["Ga", "4a", 0, 0, 0], ["O", "4c", 0.4635, 0.25, 0.6096], ["O", "8d", 0.1958, 0.556, 0.6939]], "relaxed_in": "r²SCAN", "starting_structure": "a calculated one from the Materials Project"}, "ground_state": {"method": "r²SCAN", "program": "our DFT code", "energy_above_hull_meV_per_atom": 27, "magnetic_order_without_4f_moments": "none"}, "notes_on_the_results": {"notes": ["The Born charges, as means over directions and each element's atoms, are 3.82 for Ho, 3.31 for Ga and −2.38 for O. A line's dipole needn't follow from the mean Born charges, since their principal values run from −2.73 to −1.90 for O.", "The remaining notes are on the crystal's structure and ground state.", "Learned potentials relaxed some other structures of this formula and put them higher, and DFT didn't calculate them, so one may still be lower."]}, "run_times": {"this_property": ["Our DFT code, r²SCAN DFPT Γ-point phonons, permittivity and Born charges with their ground state (20 atoms, 54 k-points, 96-point k-mesh for the field's response in a reduced basis): 16 min on 4 vCPUs (AMD EPYC 9R45)."]}}